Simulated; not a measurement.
{"formula": "Mg2Pt2Ga", "space_group": "C2/c", "property": "optical response and colour of a metal", "method": {"name": "r²SCAN", "program": "dft", "known_error": "In our tests on 21 metals, its reflectance near 633 nm missed the measured one by 4 percentage points in the median, but by 19 to 28 in copper, TiN and AuAl₂, and in an earlier test by 38 in VN."}, "notes": ["The spectrum is that of independent particles, without local fields or spin–orbit coupling. The free electrons' damping isn't calculated, but taken as 0.1 eV. The transitions between bands are smeared by 0.1 eV, and their lifetimes, which would smooth peaks and dips, are left out.", "A reflectance is a flat surface's at normal incidence, and the colour is that of its mirror reflection in daylight. They and ε are means over polarisations. The film is free-standing and has that mean ε, and the sunlight is AM1.5G. The sphere is far smaller than the wavelength, and a value for a range is a mean over photon energy.", "The lowest plasmon is taken as the first energy at which ε₁ rises through zero with an ε₂ under 2, or under 5 if that zero is sharp. The strongest peak of energy loss can lie far higher. Over 8 eV ε₁ often grazes zero, so the plasmon can be many eV wide, and another zero could have counted. Its energy hasn't been tested against measurement."], "caution": "The crystal's structure or ground state is in some doubt; see the notes after the results.", "structure": {"cell": {"a": 9.65, "b": 5.107, "c": 7.358, "beta": 105}, "sites": [["Mg", "8f", 0.1559, 0.1434, 0.1547], ["Pt", "8f", 0.129, 0.3587, 0.5043], ["Ga", "4e", 0, 0.6652, 0.25]], "relaxed_in": "r²SCAN", "starting_structure": "a guess, made by putting other elements into another crystal's structure, and relaxing or resizing it with learned potentials"}, "values": {"unscreened_plasma_energy_of_free_electrons_eV": 4.03, "least_unscreened_plasma_energy_over_polarisations_eV": 3.09, "polarisation_of_plasmon_and_onset": "in the direction in which the crystal conducts best", "lowest_plasmon_eV": 14.97, "interband_onset_eV": null, "reflectance_percent": {"450 nm": 48, "550 nm": 56, "633 nm": 56, "650 nm": 56}, "permittivity_at_633_nm": {"ε1": -3.6, "ε2": 14}, "interband_ε2": {"0.5 eV": 71, "0.75 eV": 54, "1 eV": 46, "1.25 eV": 32, "1.5 eV": 20, "2 eV": 14, "3 eV": 9.8, "5 eV": 5.9}, "plasmonic_quality_−ε1/ε2_at_633_nm": 0.25, "colour_CIELAB": {"L*": 79, "a*": -2, "b*": 7, "C*": 7}, "sunlight_absorbed_by_an_opaque_piece_percent": 39, "daylight_through_a_10_nm_film_percent": 31, "width_of_hyperbolic_range_eV": 0.0, "absorption_of_a_small_sphere_in_water_um2_per_um3": {"400 to 700 nm": 20, "700 to 1350 nm": 5.5}, "mean_interband_ε2_from_800_to_2500_nm": 44}, "ground_state": {"method": "r²SCAN", "program": "dft", "energy_above_hull_meV_per_atom": 30, "magnetic_order": "none"}, "notes_on_the_results": {"notes": ["The free electrons' plasma energy is 4.03 eV (5.4 along c, 3.2 perpendicular to the bc plane and 3.1 along b). The plasmon is given for light polarised in the direction in which the crystal conducts best. With the transitions between bands, the lowest plasmon lies at 14.97 eV, where that polarisation's ε₁ rises through zero and ε₂, with the free electrons' part, is 1.3.", "For light polarised in the direction in which the crystal conducts best, the ε₂ of the transitions between bands is already over 1 at 0.3 eV, the lowest energy that is looked at, so no onset is given. A clear window, in which it stays under 1 just above the plasmon, is looked for only where the plasmon lies under 5 eV.", "At 633 nm, by axis, ε is −14 + 16i at 4° from c, −4.4 + 12i along b and 7.4 + 14i nearly perpendicular to the bc plane. Depending on the polarisation, the reflectance runs from 42 to 70%, a contrast of 28 points.", "The absorption of a small sphere of it in water has no strong, clear peak between 0.5 and 5 eV, but rises to 80 μm² per μm³ by 5 eV. The sphere's plasmon needs ε₁ near −3.5 and a small ε₂.", "From 2.62 eV to 3.83 eV, ε₁ is negative for one polarisation and positive for another, and that is the widest of several such stretches. But to count as hyperbolic it has to be larger in size than ε₂ in both, and no such range is 0.05 eV wide. Within that stretch it comes nearest at 3.40 eV, where ε is −4.0 + 8.1i nearly perpendicular to the ab plane and 3.4 + 11i at 7° from a.", "The remaining notes are on the crystal's structure and ground state.", "The crystal lies 30 meV per atom above another structure of this formula, one from Alexandria in space group Immm."]}, "run_times": {"this_property": ["r²SCAN single point with independent-particle optics (10 atoms, 384 k-points, 192-point k-mesh for the optics, 142 bands, k·p interpolation between the k-points): 48 s on 16 vCPUs (Intel Xeon)."]}}